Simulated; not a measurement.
{"material": "amorphous Si₅₉Al₃₃Li₈ oxide", "nominal_atomic_percent": {"Al": 12.15, "Li": 2.95, "O": 63.17, "Si": 21.73}, "how_its_cells_were_made": "The learned potential PET-MAD-S 1.6 cooled 6 melts of about 101 atoms (starting temperature 4200 to 4500 K) at 120 K/ps, with its pressure corrected to DFT's, to 45% of their starting temperature, and then to 300 K in a few ps. VASP, in r²SCAN+rVV10 without spin, then relaxed each glass's atoms and volume at 0 K. Springs kept the hot anions from pairing. So fast a quench leaves more disorder than a real glass has, and the composition may really crystallise or unmix.", "cell": "Number 3 of 6. One cell's values scatter about the glass's.", "atoms_in_the_cell": {"Al": 13, "Li": 3, "O": 65, "Si": 22}, "structure": {"method": "A learned potential's quench, last relaxed in r²SCAN+rVV10 by our DFT code.", "cubic_cell_side_angstrom": 11.097, "positions_angstrom": {"Al": [[3.93, 3.93, 3.37], [8.14, 10.78, 0.19], [9.92, 4.28, 5.85], [0.07, 6.1, 1.89], [0.37, 10.76, 6.07], [8.47, 4.47, 1.28], [8.12, 10.1, 6.71], [2.02, 1.63, 6.95], [0.88, 9.65, 9.03], [8.48, 7.72, 1.79], [0.1, 3.79, 0.0], [3.6, 10.76, 5.21], [6.15, 10.41, 1.57]], "Li": [[6.92, 9.14, 9.39], [7.34, 4.35, 3.97], [2.0, 4.37, 8.77]], "O": [[9.98, 4.81, 7.47], [5.49, 3.45, 4.02], [2.42, 8.87, 8.88], [4.73, 9.66, 6.34], [9.68, 1.98, 8.4], [10.28, 4.68, 1.21], [2.29, 0.9, 0.89], [6.06, 5.73, 10.08], [4.13, 6.36, 8.41], [2.63, 2.77, 5.85], [4.95, 3.08, 8.57], [9.4, 0.8, 3.16], [10.79, 2.19, 10.77], [6.6, 10.05, 11.01], [10.17, 7.53, 5.77], [1.74, 3.51, 0.88], [0.21, 9.36, 7.29], [10.86, 6.36, 3.55], [10.74, 7.11, 8.39], [2.22, 11.06, 6.25], [2.5, 2.22, 8.55], [8.54, 7.73, 3.69], [4.31, 1.42, 10.49], [0.32, 1.45, 6.55], [7.81, 3.89, 10.87], [3.49, 10.01, 10.91], [10.35, 7.6, 1.4], [4.14, 7.51, 10.65], [4.68, 0.13, 1.76], [4.37, 0.53, 8.01], [3.63, 9.28, 4.26], [9.47, 0.09, 6.49], [8.73, 8.72, 7.6], [8.88, 9.26, 0.83], [4.01, 4.8, 1.86], [3.09, 2.48, 2.89], [8.17, 3.18, 2.48], [11.06, 10.26, 1.79], [8.85, 5.36, 4.9], [7.17, 4.25, 8.21], [6.28, 2.52, 6.33], [0.6, 1.64, 2.64], [7.59, 9.77, 5.1], [2.43, 5.1, 6.94], [0.26, 10.61, 4.36], [3.36, 5.01, 10.46], [5.12, 4.85, 6.59], [5.93, 7.82, 4.67], [5.02, 9.17, 8.88], [8.74, 5.88, 9.53], [0.14, 9.06, 10.48], [4.65, 0.96, 4.93], [0.55, 0.27, 9.05], [1.65, 6.03, 1.21], [2.92, 4.9, 4.39], [0.45, 4.25, 5.3], [9.17, 2.71, 5.84], [6.85, 9.06, 2.53], [9.25, 0.16, 10.15], [7.47, 0.64, 1.57], [7.95, 6.1, 1.65], [7.05, 1.39, 4.05], [0.23, 4.86, 9.71], [6.82, 10.58, 7.75], [3.82, 7.15, 5.98]], "Si": [[3.88, 5.84, 6.91], [2.02, 4.23, 5.54], [3.7, 8.85, 9.83], [4.02, 1.83, 8.96], [10.55, 9.11, 0.78], [10.19, 8.13, 7.26], [10.4, 1.15, 9.62], [2.76, 4.92, 0.91], [5.79, 2.06, 4.82], [7.43, 4.89, 9.68], [1.94, 2.11, 1.89], [9.65, 6.7, 4.49], [9.81, 1.65, 6.83], [8.05, 1.59, 2.81], [10.19, 5.62, 8.79], [10.91, 0.25, 3.01], [7.18, 8.67, 4.07], [5.25, 10.31, 7.76], [5.9, 3.66, 7.39], [3.73, 0.34, 0.49], [4.49, 6.1, 9.95], [4.51, 8.37, 5.24]]}}, "density": {"method": "The volume that VASP's r²SCAN+rVV10 gave after the learned potential's quench.", "known_error": "It was 4% from the measured density (root mean square) in 45 oxide glasses and dense films.", "g_per_cm3": 2.47}, "thermal_conductivity": {"method": "Calculated by the harmonic theory of Allen and Feldman, in r²SCAN+rVV10 without spin, by our plane-wave PAW DFT code. That relaxed the cell's atoms again at its volume, to 0.003 eV/Å, and found its force constants by perturbation theory, at 500 eV and Γ. They were interpolated to 4×4×4 wavevectors, with the long-ranged forces of the Born charges. A mode's diffusivity sums its couplings to the others by the heat flux, and we gave that sum's delta function a Gaussian's standard deviation of 1.4 meV, which is four spacings of the lower half of the modes. The modes have Bose–Einstein statistics, and the structure is frozen at every temperature. Anharmonicity, the long free paths of sound waves, any electrons' heat and a film's interfaces are left out.", "known_error": "It usually reads low, and it failed its check on films. For about 55 bulk oxide glasses at room temperature, it gave a median 0.8 of the measured value, and 0.65 to 1.1 for eight in ten. About a quarter of those were measured as diffusivities, which we multiplied by our own heat capacities. For 19 oxide and nitride films the median was 0.8 too, but that range was 0.5 to 1.6, and it predicted the changes between one laboratory's films no better than assuming none. In–Zn and In–Ga–Zn oxides read 0.45 to 0.75, and no oxide of Hf or Zr could be checked. Other temperatures are nearly unchecked, and the cold values can be much lower still, as Si₃N₄'s was at 100 K.", "at_300_k_w_per_m_k": 1.01, "along_x_y_and_z_at_300_k_w_per_m_k": [0.954, 1.07, 0.996], "by_temperature_w_per_m_k": {"100 K": 0.469, "150 K": 0.675, "200 K": 0.821, "250 K": 0.927, "300 K": 1.01, "400 K": 1.11, "500 K": 1.18, "600 K": 1.22}}, "dielectric_response": {"method": "Perturbation theory in r²SCAN+rVV10 by our DFT code, on a shifted 2×2×2 mesh, with the ions' part from the harmonic modes at Γ. One soft mode can dominate that part in a cell.", "known_error": "These weren't themselves checked against measurements. In 356 oxide cells both constants were a median 2% above those of a method in VASP, whose static constant erred by about 25% against measured oxides. That one was 1.6 to 1.8 times too high for five of nine films with much La or Zr, and only 0.4 to 0.6 of the four highest measured constants, those of Nb₂O₅, SrTa₂O₆, LaLuO₃ and a bismuth borate.", "electronic_dielectric_constant": 2.34, "static_dielectric_constant": 5.12, "mean_born_charges_e": {"Al": 2.65, "Li": 1.11, "O": -1.65, "Si": 3.17}}, "run_times": ["r²SCAN+rVV10 relaxation, perturbation theory with a field and Allen–Feldman sums in our DFT code (103 atoms): 447 s on 16 vCPUs (AMD EPYC)."]}